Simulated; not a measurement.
{"formula": "Li2Mn3I8", "space_group": "R-3m", "property": "altermagnetism and spin splitting", "method": {"name": "r²SCAN+U+rVV10 (U = 1.7 eV on Mn)", "program": "dft", "known_error": "Its classing of a given order agreed with a second analysis for all 137 antiferromagnets in our tests, so it is as sure as the calculated order and structure."}, "notes": ["These values belong to the calculated collinear order, which may well not be the real one, and another order would have others.", "The values leave out spin–orbit coupling.", "The remaining notes are on the crystal's structure and ground state.", "In our tests on five chlorides and bromides, the gap in r²SCAN with a U was up to 1.5 eV too narrow.", "With spin–orbit coupling a gap in r²SCAN+U+rVV10 is usually too narrow, so it needn't be nearer the real one than the gap without.", "r²SCAN+U+rVV10 can choose the wrong magnetic order, or give one to a crystal that really has none."], "caution": "The crystal's structure or ground state is in some doubt; see the notes after the results.", "structure": {"cell": {"a": 8.297, "c": 22.064}, "sites": [["Li", "6c", 0, 0, 0.3191], ["Mn", "9d", 0.5, 0, 0.5], ["I", "6c", 0, 0, 0.092], ["I", "18h", 0.1645, 0.8355, 0.2431]], "relaxed_in": "r²SCAN+U+rVV10 (U = 1.7 eV on Mn)", "starting_structure": "a calculated one, made by putting other elements into a structure from the Materials Project or the Crystallography Open Database and relaxing it with the learned potential PET-OMat"}, "values": {"is_altermagnet": false, "largest_spin_moment_within_a_sphere_μB": 4.63}, "ground_state": {"method": "r²SCAN+U+rVV10", "program": "dft", "energy_above_hull_meV_per_atom": 52, "magnetic_order": "antiferromagnetic"}, "notes_on_the_results": {"notes": ["In the calculated order, spins are parallel out to 7.19 Å, and opposed in all of the Mn–Mn pairs at 7.73 Å and in none at 8.30 Å. The real crystal's pattern can be another.", "It isn't an altermagnet, since a translation takes one spin's atoms to the other's, which makes the two spins' bands the same at every k-point. None of the orders that were searched is one.", "The remaining notes are on the crystal's structure and ground state.", "The ground state's band edges weren't searched for again with spin–orbit coupling, so its gap with that may be too wide."]}}